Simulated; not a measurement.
{"step": "Cu(CH3C(O)CHC(CH2)O)* → Cu* + CH3C(O)CHC(CH2)O*", "face": "η₂-CuAl(001)", "about": "Part of a network of reactions for the thermal atomic layer deposition of CuAl on itself. The slab was cut from the crystal at rev-vdW-DF2's lattice (a = 12.064, b = 4.085, c = 6.914 Å), and is 11.3 Å thick, with its lowest 70% of atoms held and Al and Cu outermost. That cell is monoclinic, with β = 124.9°. In rev-vdW-DF2 it had the lowest surface energy of 43 endings of 6 low-index faces that aren't polar, each in its smallest cell, at chemical potentials midway between those of the film's equilibria with its two neighbouring solids. In rev-vdW-DF2's tests of this slab with Cl, CO and an adatom, a finer k-mesh than the energies' moved an energy of adsorption by up to 0.02 eV (1.6%), a wider cell (where the site was the same) by 0.01 eV (1.1%), and more held layers by 0.05 eV (3.6%), where the percentages are of those energies' mean size. The film is taken to be this form of the crystal, though it may grow in another, or be amorphous.", "method": "Plane-wave PAW DFT in our DFT code. rev-vdW-DF2 made the structures and vibrations, from starts that learned potentials proposed, and r²SCAN+rVV10, optB88-vdW and RPBE are single points on those structures. optB88-vdW is close kin to rev-vdW-DF2, so their agreement shows little, and RPBE has no dispersion, so it binds large fragments too weakly. A star marks what is adsorbed. Each fragment is alone in its cell on a clean face, where a film that grows is crowded and rough. Energies are electronic, with no zero-point energy unless they say so. The slab is Al60Cu55, with its lowest 80 atoms held, in a cell of 1.23 nm² by 30 Å, with a dipole correction. Its k-mesh is 2×2 shifted for structures and 3×3 shifted for energies, which are extrapolated from a Gaussian smearing of 0.2 eV. Each energy had a search for lower electronic states. rev-vdW-DF2's also tested for a magnet, and the other methods have spin only where it found one. Wavenumbers are with the slab held still, so by the reduced mass the stretch of a bond to one of its atoms is too low, by up to about half where that atom is much the lighter. Reactants and products are each at their lowest found, and apart, from runs that aren't among those timed here. Atoms count as bonded within 1.22 times the sum of their covalent radii plus 0.1 Å, and hollows of different stacking aren't told apart.", "search": "The learned potential PET-MAD began 32 scans, and refined the lowest, which it also tried at 24 other places. Another learned potential climbed from 32 copies of the lowest tops. DFT tried 1 of the lowest paths, and a lower one may exist. Moves between sites and conformers are taken to be faster than the step. One calculator jumped between all these structures, which is the likely cause of any warning on its trajectory's energy.", "known_errors": ["Against 15 barriers of small molecules on Ru, Rh, Ir and NiAl, derived from measurements (three are those of functionals that match molecular beams, one of them RPBE), the mean absolute error was 0.41 eV (46% of the mean size) in rev-vdW-DF2, 0.50 (55%) in r²SCAN+rVV10, 0.35 (39%) in optB88-vdW and 0.16 (18%) in RPBE. On average rev-vdW-DF2 put the 7 from the gas 0.56 eV (77%) too low, the 5 splittings on the surface 0.29 eV (31%) too low and the 3 recombinations 0.28 eV (22%) too high. In rev-vdW-DF2, 29 differences between them of over 0.2 eV (0.87 on average) were 58% off, and 86% had the right sign. So rev-vdW-DF2 missed our pass mark (0.2 eV and 25%, with differences under 50% off and 85% right in sign). RPBE met it. Trends between faces are barely tested. No measured case had a halogen, a precursor or a large ligand, or was on Mo or a silicide.", "In all 26 whole reactions that were checked against tabulated enthalpies (of metal halides, carbonyls and RuO₄), all four methods put the way from the gaseous precursor to the film too far uphill, by a mean 1.6 to 1.9 eV a molecule (47% to 57% of the mean size). Their spread doesn't show this error, and how it's shared among the steps is unknown.", "A random 162 steps were searched again on PET-MAD alone, about three times as hard and from another seed. In rev-vdW-DF2 its top was over 0.1 eV lower (about 14% of a typical barrier) in 24, and that much higher in 11. Only 10 of the lower ones were converged saddles that lead to the products, and those were at most 0.5 eV lower.", "As a test of the program alone, VASP made r²SCAN+rVV10 single points on the same structures for 1099 steps of smaller fragments without spin. Its barriers differed from our DFT code's by a mean 0.004 eV (0.6% of their mean size), and by at most 0.03."], "outcome": "The top is a saddle that was converged on DFT's forces, with a negative curvature along its mode. DFT relaxations from its two sides gave the structures before and after it. Those could stop at 0.05 eV/Å, so either may be a shelf and no true minimum.", "top_above_the_reactants_eV": {"rev-vdW-DF2": 0.64, "r²SCAN+rVV10": 0.95, "optB88-vdW": 0.56, "RPBE": 0.46, "range": "0.49 eV, 75% of their mean size (0.39 eV without RPBE)"}, "reaction_energy_eV": {"rev-vdW-DF2": -0.1, "r²SCAN+rVV10": 0.18, "optB88-vdW": -0.17, "RPBE": -0.31, "range": "0.49 eV, 258% of their mean size (0.35 eV without RPBE)", "signs": "differ"}, "rates": {"about": "By transition-state theory, at kT/h over the highest in free energy of the top and the two sides, with no tunnelling, diffusion or count of equivalent paths. Where two fragments meet, a constant is per site, and is to be multiplied by both coverages. The adsorbate's atoms vibrate harmonically on a rigid slab, with imaginary modes and those under 50 cm⁻¹ raised to that, which understates the entropy of what is loosely bound.", "°C": [200, 300, 400], "forward": {"rev-vdW-DF2_zero_point_change_to_the_top_eV": 0.0, "rev-vdW-DF2_prefactor_over_the_top_at_300_°C_per_s": "6.5e+12", "log10_rate_constant_per_s": {"rev-vdW-DF2": [6.0, 7.2, 8.1], "r²SCAN+rVV10": [2.7, 4.5, 5.7], "optB88-vdW": [6.9, 7.9, 8.7], "RPBE": [7.9, 8.8, 9.4], "range": [5.2, 4.3, 3.7], "range_without_RPBE": [4.2, 3.4, 3.0]}}, "backward": {"rev-vdW-DF2_zero_point_change_to_the_top_eV": -0.01, "rev-vdW-DF2_prefactor_over_the_top_at_300_°C_per_s": "3.0e+12", "log10_rate_constant_per_s": {"rev-vdW-DF2": [4.8, 6.1, 7.1], "r²SCAN+rVV10": [4.4, 5.8, 6.8], "optB88-vdW": [4.9, 6.2, 7.1], "RPBE": [4.4, 5.8, 6.8], "range": [0.5, 0.4, 0.3], "range_without_RPBE": [0.5, 0.4, 0.3]}}}, "in_rev-vdW-DF2": {"apart": {"Cu(CH3C(O)CHC(CH2)O)*": "Cu to 3 Al and 2 Cu; C to 1 Al; O to 1 Al (×2)", "Cu*": "Cu to 3 Al and 2 Cu", "CH3C(O)CHC(CH2)O*": "C to 1 Al; O to 1 Al (×2)"}, "along_the_path": {"before": {"eV_against_the_top_on_the_structures_mesh": -0.63, "parting_Cu1–O6_Å": 2.22, "bonded": "Cu to 3 Al and 2 Cu; C to 1 Al; O to 1 Al (×2)"}, "top": {"eV_against_the_top_on_the_structures_mesh": 0.0, "parting_Cu1–O6_Å": 3.33, "bonded": "Cu to 1 Al and 1 Cu; C to 1 Al; O to 1 Al (×2)"}, "after": {"eV_against_the_top_on_the_structures_mesh": -0.24, "parting_Cu1–O6_Å": 4.7, "bonded": "Cu to 2 Al and 2 Cu; C to 1 Al; O to 1 Al (×2)"}}, "at_the_top": {"bonds_to_the_slab_Å": {"Cu1–Cu(s)": [2.33], "Cu1–Al(s)": [2.39], "C2–Al(s)": [2.12], "O6–Al(s)": [1.81], "O14–Al(s)": [1.81]}, "own_bonds_Å": {"C2–C5": 1.43, "C5–O6": 1.31, "C5–C7": 1.43, "C7–C9": 1.38, "C9–C10": 1.5, "C9–O14": 1.31}, "bader_charge_e": -2.06, "bader_charges_e": {"Cu1": -0.31, "C2": -0.5, "C5": 0.69, "O6": -1.36, "C7": -0.05, "C9": 0.68, "C10": 0.02, "O14": -1.35}, "work_function_eV": {"clean": 4.09, "with_it": 3.74}, "d_band_centre_of_the_bonded_atoms_when_clean_eV": -3.45, "largest_move_of_a_slab_atom_Å": 0.43, "wavenumbers_cm-1": "40i 62 83 97 106 131 164 169 186 211 278 325 349 391 467 502 567 637 685 714 761 883 928 959 1009 1017 1030 1169 1264 1344 1351 1411 1412 1414 1448 1531 2929 2983 2985 3046 3064 3097", "structure_Å": "Cu1 0.00 0.00 1.95; C2 5.68 0.08 2.14; H3 6.45 0.52 2.80; H4 5.74 -1.01 2.07; C5 4.36 0.60 2.34; O6 3.33 0.00 1.81; C7 4.15 1.82 3.06; H8 4.91 2.09 3.80; C9 3.07 2.67 2.91; C10 2.83 3.80 3.86; H11 3.55 3.82 4.69; H12 2.89 4.76 3.30; H13 1.81 3.73 4.25; O14 2.22 2.60 1.92; Cu(s) 0.42 -1.06 -0.09; Al(s) -0.66 1.27 0.03; Al(s) 6.15 0.73 0.17; Al(s) 2.92 -0.75 0.22; Al(s) 2.61 2.79 0.16"}}, "run_times": ["a search for a fragment's poses with the learned potential PET-MAD (129 atoms): 1,436 s on 16 vCPUs (Intel Xeon).", "a search for a step's saddles with the learned potential PET-MAD (129 atoms): 2,510 s on 16 vCPUs (AMD EPYC).", "rev-vdW-DF2 search for a saddle and its ends in our DFT code, with the learned potential PET-MAD choosing the steps (129 atoms): 709 s on 16 vCPUs (Intel Xeon).", "rev-vdW-DF2 relaxation of a slab in our DFT code (115 atoms): 109 s on 16 vCPUs (Intel Xeon).", "rev-vdW-DF2 single point on a slab in our DFT code, with a search for lower electronic states, 3 runs (115 to 129 atoms): 36 to 1,833 s each on 16 vCPUs (AMD EPYC, Intel Xeon).", "r²SCAN+rVV10 single point on a slab in our DFT code, with a search for lower electronic states, 2 runs (115 to 129 atoms): 228 to 368 s each on 16 vCPUs (AMD EPYC, Intel Xeon).", "optB88-vdW single point on a slab in our DFT code, with a search for lower electronic states, 2 runs (115 to 129 atoms): 91 to 135 s each on 16 vCPUs (AMD EPYC, Intel Xeon).", "RPBE single point on a slab in our DFT code, with a search for lower electronic states, 2 runs (115 to 129 atoms): 51 to 85 s each on 16 vCPUs (AMD EPYC).", "searches for saddles and their ends with a learned potential, and not DFT (129 atoms): 31 s on one shared H100.", "rev-vdW-DF2 force constants of an adsorbate by finite differences in our DFT code, 3 runs (129 atoms): 625 to 1,723 s each on 16 vCPUs (AMD EPYC, Intel Xeon)."]}